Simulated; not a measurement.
{"series": "Sharp joins of Al3Sc and rock-salt TaN", "what_changes": "their faces or their orientation, and with those the strains of the match", "about": "These values are gathered from the members' own records, and the series may have further members that aren't given here. A pair of members is compared in the methods that have both. The methods disagree on it if two put it in opposite orders, each by more than any stated margin, and it's otherwise too close to tell if one is within that margin. Signs are counted likewise. A percentage is null where the mean size is within the margin. Agreement between methods doesn't show that they're right.", "quantities": [{"quantity": "the specific resistance at 300 K, in fΩ m²"}, {"quantity": "the work of adhesion (the least, where several interfaces were parted), in J/m²", "methods_and_checks": ["Plane-wave DFT, at 0 K, with the other methods as single points. Works of adhesion missed our lab check, on 12 similar pairs, nearly all with Cu. Clean cells at 0 K differed from the measurements, most of which were made hot, by 99% of their size on average (10 too high)."], "members": [{"member": "N-terminated rock-salt TaN(111) | Al3Sc(111)", "note": "13:4 cells of TaN:Al3Sc, with their closest rows of metal atoms 14° apart and strains of up to 1.6%.", "r²SCAN": 1.7, "PBEsol": 2.05, "RPBE": 1.16}, {"member": "Ta-terminated rock-salt TaN(111) | Al3Sc(111)", "note": "13:4 cells of TaN:Al3Sc, with their closest rows of metal atoms 14° apart and strains of up to 1.6%. These values are for the TaN's ideal Ta face. The lowest form that we found with N moved out from beneath such a face (6 N, where each plane has 13 sites) is 0.67 J/m² lower in r²SCAN (19% of that interface's work). Parting that form where it has such N takes 2.59 J/m² in r²SCAN, counted to bare TaN that keeps the moved N, and not to the ideal bare face, which mostly lies higher.", "r²SCAN": 3.52, "PBEsol": 3.69, "RPBE": 3.03}], "agreement": {"margin": 0.05, "all methods": {"on_each_member's_sign": {"agree": 2, "disagree": 0}, "on_each_pair's_order": {"agree": 1, "disagree": 0}}, "PBEsol against r²SCAN": {"on_each_member's_sign": {"agree": 2, "disagree": 0}, "on_each_pair's_order": {"agree": 1, "disagree": 0}, "mean_difference": 0.26, "mean_absolute_difference_as_percent_of_the_mean_size": 10.0, "mean_absolute_difference_in_changes_between_members_as_percent_of_their_mean_size": 9.9}, "RPBE against r²SCAN": {"on_each_member's_sign": {"agree": 2, "disagree": 0}, "on_each_pair's_order": {"agree": 1, "disagree": 0}, "mean_difference": -0.515, "mean_absolute_difference_as_percent_of_the_mean_size": 19.7, "mean_absolute_difference_in_changes_between_members_as_percent_of_their_mean_size": 2.7}}}]}